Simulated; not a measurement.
{"formula": "CaTi2O5", "space_group": "C2", "property": "band gap under pressure", "method": {"name": "r²SCAN, from cells of slightly less and more volume with the shape and atoms relaxed, at 0 K", "program": "dft", "known_error": "In our tests of r²SCAN on nine mostly stiff crystals without moments, the gap's dE/d ln V was on average 1.0 eV from the measured one and its dE/dP 7 meV per GPa, though a soft crystal's error per GPa can be many times that."}, "notes": ["The remaining notes are on the crystal's structure and ground state.", "The gap in r²SCAN is typically 20 to 30% too narrow, by our tests."], "caution": "Some of these results are doubtful; see the notes after them.", "values": {"gap_slope_with_pressure_meV_per_GPa": -19.6, "gap_slope_with_log_volume_eV": 2.79, "least_direct_gap_slope_with_log_volume_eV": 2.28, "hydrostatic_bulk_modulus_GPa": 142}, "structure": {"cell": {"a": 16.836, "b": 3.795, "c": 9.074, "beta": 100.66}, "sites": [["Ca", "2a", 0, 0, 0], ["Ca", "4c", 0.1613, 0.9964, 0.5229], ["Ti", "4c", 0.0404, 0.5142, 0.7061], ["Ti", "4c", 0.1551, 0.494, 0.1916], ["Ti", "4c", 0.2075, 0.4923, 0.8706], ["O", "2b", 0, 0.494, 0.5], ["O", "4c", 0.0448, 0.993, 0.7195], ["O", "4c", 0.0447, 0.4928, 0.1776], ["O", "4c", 0.1135, 0.4931, 0.9359], ["O", "4c", 0.1568, 0.4947, 0.6751], ["O", "4c", 0.1696, 0.9937, 0.1654], ["O", "4c", 0.1956, 0.4951, 0.3889], ["O", "4c", 0.2376, 0.993, 0.8936]], "relaxed_in": "r²SCAN", "starting_structure": "a guess, made by putting other elements into another crystal's structure, and relaxing or resizing it with learned potentials"}, "ground_state": {"method": "r²SCAN", "program": "dft", "energy_above_hull_meV_per_atom": 44, "band_gap_eV": 2.51, "magnetic_order": "none"}, "notes_on_the_results": {"notes": ["With 2% less and more volume (steps of 0.02 in ln V), and the shape and atoms relaxed, the pressure changes by +2.96 and −2.72 GPa, which is a bulk modulus of 142 GPa. Each 1% of volume changes a by 0.39%, b by 0.12% and c by 0.47%, and the angles too.", "The r²SCAN gap changes by −55 meV when squeezed and by +57 meV when stretched, so dE/d ln V is 2.79 eV and dE/dP is −19.6 meV per GPa.", "The least direct gap changes by −45 meV when squeezed and by +46 meV when stretched, so its dE/d ln V is 2.28 eV and its dE/dP is −16.1 meV per GPa.", "A small strain leads to a lower energy, so the structure may be unstable, and these results are for it with its symmetry kept.", "The remaining notes are on the crystal's structure and ground state.", "The crystal lies 44 meV per atom above another structure of this formula, one built by analogy with a form of CaGe₂O₅, in space group Pbam."]}, "run_times": {"this_property": ["r²SCAN relaxation in a fixed cell, 9 runs (24 atoms, 150 k-points): from 29 s (2 steps) to 67 s (6 steps) on 16 vCPUs (AMD EPYC), summing to 7.1 min.", "r²SCAN single point with band energies, 3 runs (24 atoms, 36 k-points): from 10 s (bands at 30 k-points) to 17 s (bands at 49 k-points) on 16 vCPUs (AMD EPYC), summing to 38 s.", "Together these used 2.1 vCPU-hours."]}}